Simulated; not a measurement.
{"formula": "Hg2GeO4", "space_group": "Fddd", "property": "band gap under pressure", "method": {"name": "r²SCAN, from cells of slightly less and more volume with the shape and atoms relaxed, at 0 K", "program": "dft", "known_error": "In our tests of r²SCAN on nine mostly stiff crystals without moments, the gap's dE/d ln V was on average 1.0 eV from the measured one and its dE/dP 7 meV per GPa, though a soft crystal's error per GPa can be many times that."}, "notes": ["The slopes leave out spin–orbit coupling, which can change them.", "The remaining notes are on the crystal's structure and ground state.", "The gap in r²SCAN is typically 20 to 30% too narrow, by our tests."], "caution": "Some of these results are doubtful; see the notes after them.", "values": {"gap_slope_with_pressure_meV_per_GPa": null, "gap_slope_with_log_volume_eV": null, "least_direct_gap_slope_with_log_volume_eV": 1.92, "hydrostatic_bulk_modulus_GPa": null}, "structure": {"origin_choice": 2, "cell": {"a": 6.686, "b": 10.81, "c": 11.49}, "sites": [["Hg", "16f", 0.125, 0.4481, 0.125], ["Ge", "8a", 0.125, 0.125, 0.125], ["O", "32h", 0.0191, 0.272, 0.4589]], "relaxed_in": "r²SCAN", "starting_structure": "a measured one from the Crystallography Open Database"}, "ground_state": {"method": "r²SCAN", "program": "dft", "energy_above_hull_meV_per_atom": 2, "band_gap_eV": 1.58, "band_gap_with_spin_orbit_eV": 1.56, "magnetic_order": "none"}, "notes_on_the_results": {"notes": ["With 2% less and more volume (steps of 0.02 in ln V), and the shape and atoms relaxed, the pressure changes by +0.94 and −0.77 GPa, which is a bulk modulus of 42.8 GPa. Each 1% of volume changes a by 0.17%, b by 0.90% and c by −0.07%. Since layers, chains and molecules are too easily squeezed without dispersion forces, that modulus can't be trusted, and nor can a slope per GPa, so neither counts as a result.", "The r²SCAN gap changes by −94 meV when squeezed and by +40 meV when stretched. Those make no single slope, as the top of the valence bands moves to another k-point when squeezed. The squeezed side alone gives a dE/d ln V of 4.68 eV and the stretched side 1.99, and neither counts as a result.", "The least direct gap changes by −37 meV when squeezed and by +40 meV when stretched, so its dE/d ln V is 1.92 eV and its dE/dP is −44.8 meV per GPa."]}, "run_times": {"this_property": ["r²SCAN relaxation in a fixed cell, 6 runs (14 atoms, 6×6×6 k-mesh): from 10 s (1 step) to 18 s (4 steps) on 16 vCPUs (AMD EPYC), summing to 92 s.", "r²SCAN single point with band energies, 3 runs (14 atoms, 45 k-points): from 10 s (bands at 49 k-points) to 12 s (bands at 48 k-points) on 4 vCPUs (AMD EPYC), summing to 32 s.", "Together these used 27 vCPU-minutes."]}}